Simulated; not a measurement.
{"formula": "Si3N4", "space_group": "Fd-3m", "property": "sound speeds, the Debye temperature, and rough estimates of the thermal conductivity", "method": {"name": "Christoffel's equation for sound, starting from the crystal as relaxed in MS2", "program": "VASP 6.6.1", "run_in": "MS2", "by_quantity": ["Debye temperature, longitudinal speed of sound, transverse speed of sound: MS2, from the elastic constants"], "in_general": "The elastic constants, from strained cells in the ground state's own method, give the speeds and the Debye temperature. Cahill's model gives the conductivity of a glass, and Slack's formula a rough one for the crystal, with no scattering calculated and the anharmonicity guessed from Poisson's ratio. In our test on 51 measured crystals, with r²SCAN's elastic constants, Slack's was typically off by a factor of 2.6, either way. The ground state's own program gives the stresses. Our own scripts fit the elastic constants to them, and apply the published formulas."}, "values": {"longitudinal_sound_speed_of_a_polycrystal_in_km/s": 12.97, "shear_sound_speed_of_a_polycrystal_in_km/s": 8.16, "Debye_mean_of_the_sound_speeds_in_km/s": 8.89, "highest_sound_speed_in_any_direction_in_km/s": 13.98, "lowest_sound_speed_in_any_direction_in_km/s": 6.67, "acoustic_impedance_of_a_polycrystal_in_MRayl": 52.5, "Debye_temperature_from_the_elastic_constants_in_K": 1311, "least_lattice_thermal_conductivity_at_300_K_by_Cahill's_model_in_W/(m_K)": 1.84, "lattice_thermal_conductivity_at_300_K_by_Slack's_formula_in_W/(m_K)": 123.9}, "structure": {"origin_choice": 2, "cell": {"a": 7.722}, "sites": [["Si", "8a", 0.125, 0.125, 0.125], ["Si", "16d", 0.5, 0.5, 0.5], ["N", "32e", 0.2576, 0.2576, 0.2576]], "relaxed_in": "MS2", "starting_structure": "a calculated one from the Open Quantum Materials Database"}, "notes_on_the_results": {"notes": ["Sound, from the elastic constants by VASP's MS2: in a polycrystal 12.97 km/s lengthwise and 8.16 in shear, from a bulk modulus of 321 GPa, a shear modulus of 269 GPa and a density of 4.05 g/cm³. Its acoustic impedance is 52.5 MRayl.", "The three waves' speeds in km/s are 11.78, 9.33 and 9.33 along a. Over all directions they range from 6.67 to 13.98.", "Debye temperature: 1311 K, from a mean speed of 8.89 km/s, which is over the single crystal's directions and weights the slowest waves most.", "Cahill's model gives 1.84 W/(m K) at 300 K for the conductivity that its lattice would have as a glass, which is roughly the least that it could have.", "Slack's formula gives 120 W/(m K) at 300 K, for 14 atoms in the primitive cell and a Grüneisen parameter of 1.19, which is only guessed from Poisson's ratio, 0.17. No scattering of phonons was calculated."]}, "run_times": {"this_calculation": ["The learned potential PET-OMat, finite-difference Hessian to precondition DFT's relaxation, 2 runs (14 atoms): 14 s each on 4 vCPUs (AMD EPYC).", "VASP, MS2 relaxation in a fixed cell for the elastic constants, 2 runs (14 atoms, 6×6×6 k-mesh, 2 steps): 66 to 78 s each on 16 vCPUs (Intel Xeon).", "Together these used 40 vCPU-minutes."]}}